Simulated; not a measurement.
{"formula": "C12H22F3OP", "space_group": "Cc", "property": "electric field gradients and quadrupole couplings", "method": {"name": "r²SCAN+rVV10", "program": "dft", "known_error": "In our tests on 74 crystals, 83 quadrupole couplings of various elements lay typically 10% from the measured ones, and within 25% four times in five, though small ones can be far off."}, "notes": ["The gradients are for atoms at rest. Vzz is the tensor's principal value of largest size. A coupling is the size of eQVzz/h, for the isotope's tabulated quadrupole moment Q (Stone, IAEA, INDC(NDS)-0833, 2021). A site's number counts its element's sites in the structure's order.", "Our tests had no ²H. Where water or a CH₃, NH₃ or NH₄ group turns, a measured coupling is an average, and can be far smaller.", "The remaining notes are on the crystal's structure and ground state.", "In a crystal of molecules, the gap in r²SCAN+rVV10 was typically 35 to 45% narrower than by G₀W₀ in our tests."], "caution": "Some of these results are doubtful; see the notes after them.", "values": {"sites": {"C1": {"Vzz_1e21_V_per_m2": 0.8, "asymmetry": 0.19}, "C2": {"Vzz_1e21_V_per_m2": 0.87, "asymmetry": 0.06}, "C3": {"Vzz_1e21_V_per_m2": 1.09, "asymmetry": 0.17}, "C4": {"Vzz_1e21_V_per_m2": -4.75, "asymmetry": 0.03}, "C5": {"Vzz_1e21_V_per_m2": 0.88, "asymmetry": 0.35}, "C6": {"Vzz_1e21_V_per_m2": 1.12, "asymmetry": 0.36}, "C7": {"Vzz_1e21_V_per_m2": 0.98, "asymmetry": 0.08}, "C8": {"Vzz_1e21_V_per_m2": 1.07, "asymmetry": 0.21}, "C9": {"Vzz_1e21_V_per_m2": 1.05, "asymmetry": 0.15}, "C10": {"Vzz_1e21_V_per_m2": 1.41, "asymmetry": 0.84}, "C11": {"Vzz_1e21_V_per_m2": 1.1, "asymmetry": 0.41}, "C12": {"Vzz_1e21_V_per_m2": 2.61, "asymmetry": 0.85}, "H1": {"Vzz_1e21_V_per_m2": 2.8, "asymmetry": 0.03, "isotope": "2H", "quadrupole_coupling_size_MHz": 0.193, "highest_NQR_line_MHz": 0.146}, "H2": {"Vzz_1e21_V_per_m2": 2.84, "asymmetry": 0.04, "isotope": "2H", "quadrupole_coupling_size_MHz": 0.196, "highest_NQR_line_MHz": 0.149}, "H3": {"Vzz_1e21_V_per_m2": 2.73, "asymmetry": 0.05, "isotope": "2H", "quadrupole_coupling_size_MHz": 0.189, "highest_NQR_line_MHz": 0.144}, "H4": {"Vzz_1e21_V_per_m2": 2.78, "asymmetry": 0.02, "isotope": "2H", "quadrupole_coupling_size_MHz": 0.192, "highest_NQR_line_MHz": 0.145}, "H5": {"Vzz_1e21_V_per_m2": 2.61, "asymmetry": 0.0, "isotope": "2H", "quadrupole_coupling_size_MHz": 0.18, "highest_NQR_line_MHz": 0.135}, "H6": {"Vzz_1e21_V_per_m2": 2.8, "asymmetry": 0.03, "isotope": "2H", "quadrupole_coupling_size_MHz": 0.194, "highest_NQR_line_MHz": 0.147}, "H7": {"Vzz_1e21_V_per_m2": 2.72, "asymmetry": 0.03, "isotope": "2H", "quadrupole_coupling_size_MHz": 0.188, "highest_NQR_line_MHz": 0.142}, "H8": {"Vzz_1e21_V_per_m2": 2.84, "asymmetry": 0.04, "isotope": "2H", "quadrupole_coupling_size_MHz": 0.196, "highest_NQR_line_MHz": 0.149}, "H9": {"Vzz_1e21_V_per_m2": 2.84, "asymmetry": 0.03, "isotope": "2H", "quadrupole_coupling_size_MHz": 0.196, "highest_NQR_line_MHz": 0.149}, "H10": {"Vzz_1e21_V_per_m2": 2.74, "asymmetry": 0.04, "isotope": "2H", "quadrupole_coupling_size_MHz": 0.189, "highest_NQR_line_MHz": 0.144}, "H11": {"Vzz_1e21_V_per_m2": 2.89, "asymmetry": 0.01, "isotope": "2H", "quadrupole_coupling_size_MHz": 0.2, "highest_NQR_line_MHz": 0.151}, "H12": {"Vzz_1e21_V_per_m2": 2.73, "asymmetry": 0.03, "isotope": "2H", "quadrupole_coupling_size_MHz": 0.189, "highest_NQR_line_MHz": 0.143}, "H13": {"Vzz_1e21_V_per_m2": 2.83, "asymmetry": 0.04, "isotope": "2H", "quadrupole_coupling_size_MHz": 0.196, "highest_NQR_line_MHz": 0.148}, "H14": {"Vzz_1e21_V_per_m2": 2.78, "asymmetry": 0.04, "isotope": "2H", "quadrupole_coupling_size_MHz": 0.192, "highest_NQR_line_MHz": 0.146}, "H15": {"Vzz_1e21_V_per_m2": 2.81, "asymmetry": 0.03, "isotope": "2H", "quadrupole_coupling_size_MHz": 0.194, "highest_NQR_line_MHz": 0.147}, "H16": {"Vzz_1e21_V_per_m2": 2.77, "asymmetry": 0.04, "isotope": "2H", "quadrupole_coupling_size_MHz": 0.191, "highest_NQR_line_MHz": 0.146}, "H17": {"Vzz_1e21_V_per_m2": 2.99, "asymmetry": 0.14, "isotope": "2H", "quadrupole_coupling_size_MHz": 0.207, "highest_NQR_line_MHz": 0.163}, "H18": {"Vzz_1e21_V_per_m2": 2.76, "asymmetry": 0.03, "isotope": "2H", "quadrupole_coupling_size_MHz": 0.191, "highest_NQR_line_MHz": 0.145}, "H19": {"Vzz_1e21_V_per_m2": 2.79, "asymmetry": 0.03, "isotope": "2H", "quadrupole_coupling_size_MHz": 0.193, "highest_NQR_line_MHz": 0.146}, "H20": {"Vzz_1e21_V_per_m2": 2.66, "asymmetry": 0.03, "isotope": "2H", "quadrupole_coupling_size_MHz": 0.184, "highest_NQR_line_MHz": 0.139}, "H21": {"Vzz_1e21_V_per_m2": 2.81, "asymmetry": 0.03, "isotope": "2H", "quadrupole_coupling_size_MHz": 0.194, "highest_NQR_line_MHz": 0.147}, "H22": {"Vzz_1e21_V_per_m2": 2.77, "asymmetry": 0.03, "isotope": "2H", "quadrupole_coupling_size_MHz": 0.192, "highest_NQR_line_MHz": 0.145}, "P": {"Vzz_1e21_V_per_m2": -1.0, "asymmetry": 0.13}, "O": {"Vzz_1e21_V_per_m2": -14.0, "asymmetry": 0.53, "Vzz_axis": "at 90° to its shortest bond (to C)", "isotope": "17O", "quadrupole_coupling_size_MHz": 8.68, "highest_NQR_line_MHz": 2.48}, "F1": {"Vzz_1e21_V_per_m2": 26.9, "asymmetry": 0.04}, "F2": {"Vzz_1e21_V_per_m2": 26.8, "asymmetry": 0.05}, "F3": {"Vzz_1e21_V_per_m2": 26.9, "asymmetry": 0.04}}}, "structure": {"cell": {"a": 8.295, "b": 19.779, "c": 8.288, "beta": 101.03}, "sites": [["C", "4a", 0, 0.0392, 0], ["C", "4a", 0.015, 0.1105, 0.0726], ["C", "4a", 0.0239, 0.106, 0.2591], ["C", "4a", 0.0919, 0.4194, 0.9117], ["C", "4a", 0.1012, 0.1765, 0.7136], ["C", "4a", 0.2027, 0.2357, 0.1142], ["C", "4a", 0.2517, 0.1514, 0.8355], ["C", "4a", 0.304, 0.0817, 0.7826], ["C", "4a", 0.3635, 0.3478, 0.4967], ["C", "4a", 0.379, 0.1076, 0.1668], ["C", "4a", 0.3935, 0.2011, 0.8329], ["C", "4a", 0.4432, 0.1235, 0.3293], ["H", "4a", 0.0025, 0.1392, 0.6921], ["H", "4a", 0.0285, 0.1558, 0.3163], ["H", "4a", 0.0539, 0.2238, 0.7546], ["H", "4a", 0.1104, 0.0092, 0.0424], ["H", "4a", 0.1026, 0.2629, 0.0361], ["H", "4a", 0.131, 0.0774, 0.3197], ["H", "4a", 0.1394, 0.1859, 0.5963], ["H", "4a", 0.1865, 0.2359, 0.2414], ["H", "4a", 0.217, 0.0418, 0.7961], ["H", "4a", 0.2568, 0.3708, 0.5352], ["H", "4a", 0.3184, 0.2606, 0.1094], ["H", "4a", 0.3129, 0.0852, 0.6531], ["H", "4a", 0.3404, 0.3482, 0.3628], ["H", "4a", 0.355, 0.2534, 0.8449], ["H", "4a", 0.4249, 0.0672, 0.8503], ["H", "4a", 0.371, 0.2952, 0.5378], ["H", "4a", 0.4324, 0.0665, 0.1091], ["H", "4a", 0.3968, 0.4864, 0.5386], ["H", "4a", 0.4134, 0.4195, 0.7807], ["H", "4a", 0.4304, 0.1954, 0.714], ["H", "4a", 0.4747, 0.4599, 0.3659], ["H", "4a", 0.4994, 0.1904, 0.9301], ["P", "4a", 0.2133, 0.1498, 0.0484], ["O", "4a", 0.3998, 0.1671, 0.422], ["F", "4a", 0.0566, 0.4548, 0.0398], ["F", "4a", 0.1457, 0.4646, 0.8124], ["F", "4a", 0.2217, 0.3796, 0.9736]], "relaxed_in": "r²SCAN+rVV10", "starting_structure": "a measured one from the Crystallography Open Database"}, "ground_state": {"method": "r²SCAN+rVV10", "program": "dft", "energy_above_hull_meV_per_atom": 152, "magnetic_order": "none"}, "notes_on_the_results": {"notes": ["By Löwdin's projections, O's p orbital along the axis of Vzz holds 1.84 electrons, and the two across it 1.50 each on average. These counts move charge from anions to cations, so they compare only between sites with like neighbours, and to about 0.03 electron. In our tests such counts followed large changes of a gradient, but not always those of about 10%.", "Where the asymmetry is near 1, Vzz's sign and axis say little.", "The remaining notes are on the crystal's structure and ground state.", "Its volume ends 6% smaller than in the measured structure from which it began. The calculation leaves out thermal and zero-point expansion."]}, "run_times": {"this_property": ["r²SCAN+rVV10 single point with electric field gradients (78 atoms, 60 k-points): 23 s on 16 vCPUs (AMD EPYC).", "r²SCAN+rVV10 single point (78 atoms, 60 k-points): 49 s on 16 vCPUs (AMD EPYC).", "Together these used 19 vCPU-minutes."]}}